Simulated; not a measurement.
{"formula": "RbK2GeSe3", "space_group": "C2/m", "property": "relaxed structure and formation energy", "method": {"name": "r²SCAN+rVV10", "program": "dft"}, "notes": ["A learned potential took the relaxation's first steps, and DFT finished it. No distortion of lower symmetry was looked for, except any that an order of spins or orbitals brings, so the crystal may be unstable against one.", "The hull is built from a list of measured and predicted phases of these elements, in the same method. Most of those were relaxed by a learned potential and then loosely by DFT, which in a few left the potential's cell as it was.", "A label such as K1 counts that element's sites, in the structure's order.", "The formation energy is relative to bcc Rb, bcc K, diamond Ge and trigonal Se.", "Our list of phases has no other structure of this formula, so none was compared.", "The gap in r²SCAN+rVV10 is typically 20 to 30% too narrow, by our tests."], "structure": {"cell": {"a": 9.061, "b": 12.955, "c": 8.453, "beta": 115.34}, "sites": [["Rb", "4g", 0, 0.1604, 0], ["K", "4f", 0.25, 0.25, 0.5], ["K", "4i", 0.2906, 0, 0.8205], ["Ge", "4i", 0.3855, 0, 0.3527], ["Se", "4i", 0.1341, 0, 0.3773], ["Se", "8j", 0.0908, 0.3514, 0.7962]], "relaxed_in": "r²SCAN+rVV10", "before_relaxation": {"source": "a calculated one, made by putting other elements into a structure from the Materials Project or the Crystallography Open Database and relaxing it with the learned potential PET-OMat", "space_group": "C2/m", "cell": {"a": 9.304, "b": 13.321, "c": 8.69, "beta": 116.23}, "sites": [["Rb", "4g", 0, 0.1631, 0], ["K", "4f", 0.25, 0.25, 0.5], ["K", "4i", 0.292, 0, 0.8162], ["Ge", "4i", 0.3864, 0, 0.3516], ["Se", "4i", 0.1364, 0, 0.3713], ["Se", "8j", 0.0905, 0.3537, 0.7953]]}}, "values": {"formation_energy_eV_per_atom": -1.163, "energy_above_hull_meV_per_atom": 6, "cohesive_energy_eV_per_atom": 3.28, "band_gap_eV": 2.33, "gap_is_direct": false, "least_direct_gap_eV": 2.39, "density_g_per_cm3": 3.5, "volume_Å3_per_atom": 32.03, "magnetic_order": "none", "dimensions_of_bonding": 3, "is_polar": false, "nearest_neighbours_Å": {"Ge–Se": 2.36, "K–Se": 3.3, "Rb–Se": 3.31}, "neighbours": {"Rb": "6 Se (2 at 3.31, 2 at 3.36 and 2 at 3.56 Å)", "K1": "6 Se (2 at 3.30, 2 at 3.43 and 2 at 3.63 Å)", "K2": "6 Se at 3.39 to 3.52 Å [distorted KSe₆ trigonal prism]", "Ge": "3 Se (2 at 2.36 and 1 at 2.37 Å) and 1 Ge at 2.47 Å [GeSe₃, with angles of 109 and 111°]", "Se1": "1 Ge at 2.37 Å, 4 K (1 at 3.39, 2 at 3.43 and 1 at 3.48 Å) and 2 Rb at 3.56 Å", "Se2": "1 Ge at 2.36 Å, 4 K at 3.30 to 3.63 Å and 2 Rb at 3.31 and 3.36 Å"}, "shortest_distances_of_other_pairs_Å": {"K–K": 3.71, "K–Ge": 3.8}, "lowest_mixture_of_other_formulas": [{"formula": "K3GeSe3", "space_group": "C2/m", "share_of_atoms": 0.667, "formation_energy_eV_per_atom": -1.169, "structure_is_from": "the Materials Project"}, {"formula": "Rb3GeSe3", "space_group": "C2/m", "share_of_atoms": 0.333, "formation_energy_eV_per_atom": -1.172, "structure_is_by_analogy": true}], "energy_above_that_mixture_meV_per_atom": 6}, "notes_on_the_results": {"notes": ["No moments survive from a start with parallel spins.", "The band gap is indirect, from a point near k = (0.64, 0, 0.11) to a point near k = (0.37, 0.02, 0.33). At their nearest, the two edges' k-points lie 0.21 Å⁻¹ apart. The least direct gap lies at a point near k = (0.36, 0, 0.31). Here k is in the reciprocal axes of the conventional cell."], "on_the_method": {"known_error": "On compounds with a large volume per atom in our tests, it missed measured formation enthalpies by 0.06 eV per atom and volumes by 1.7% on average. Its competing phases and elements may have used any of our builds. Put on one zero, their energies agreed within 0.13 meV per atom in nine of ten, but about one magnetic run in fifty ended in another state."}}, "run_times": {"relaxation_and_ground_state": ["The learned potential PET-MAD, first guess at the structure, which DFT may not use (14 atoms): 17 s on 4 vCPUs (AMD EPYC).", "r²SCAN+rVV10 single point, 2 runs (14 atoms): 10 s (3×3×3 k-mesh, spin-polarised) and 10 s (84 k-points) on 16 vCPUs (Intel Xeon).", "r²SCAN+rVV10 relaxation (14 atoms, 3×3×3 k-mesh, 7 steps): 15 s on 16 vCPUs (Intel Xeon).", "r²SCAN+rVV10 single point with band energies, 3 runs (14 atoms, 3×3×3 k-mesh): from 7 s (bands at 37 k-points) to 20 s (bands at 76 k-points) on 16 vCPUs, summing to 36 s.", "Together these used 20 vCPU-minutes."]}}